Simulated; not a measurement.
{"formula": "C6H4CdN4S2", "space_group": "P2_1/m", "property": "electronic permittivity and Born charges", "method": {"name": "HSE06 perturbation theory, with the ions held, on the structure from r²SCAN+rVV10", "program": "dft", "known_error": "In our tests of HSE06 on 19 crystals without moments, the electronic permittivity was typically 2% from the measured one, and at worst 35% too low, but no tested crystal was molecular or hydrogen-bonded."}, "notes": ["The indices and the reflectance, at normal incidence, hold well below the gap and above the vibrations, and the polarisability is by Clausius and Mossotti's relation. A single permittivity is a mean over directions, and the single index and the reflectance follow from the mean electronic permittivity. The principal indices are listed lowest first, and the birefringence is their spread.", "Tensors have x along a and y in the plane of a and b, and a Born tensor is that of the atom at its site's listed position, with a row for each direction of the field. An element's sites are numbered in the structure's order.", "The structure's stability wasn't tested in HSE06.", "The remaining notes are on the crystal's structure and ground state.", "The gap in r²SCAN+rVV10 is typically 20 to 30% too narrow, by our tests."], "structure": {"cell": {"a": 5.562, "b": 12.391, "c": 6.89, "beta": 104.61}, "sites": [["Cd", "2a", 0, 0, 0], ["C", "2e", 0.1017, 0.25, 0.1157], ["C", "2e", 0.5405, 0.25, 0.3883], ["C", "4f", 0.4214, 0.1548, 0.315], ["C", "4f", 0.4382, 0.0963, 0.8096], ["N", "4f", 0.2019, 0.1548, 0.1788], ["N", "4f", 0.3515, 0.6007, 0.1022], ["H", "2e", 0.718, 0.25, 0.4985], ["H", "2e", 0.9246, 0.25, 0.0045], ["H", "4f", 0.5026, 0.0769, 0.3641], ["S", "4f", 0.1488, 0.0874, 0.6842]], "relaxed_in": "r²SCAN+rVV10", "starting_structure": "a measured one from the Crystallography Open Database"}, "values": {"electronic_permittivity": 3.08, "refractive_index": 1.76, "principal_refractive_indices": [1.614, 1.702, 1.937], "birefringence": 0.323, "reflectance_below_the_gap": 0.075, "electronic_polarisability_Å3_per_formula_unit": 22.5, "electronic_permittivity_tensor": [[3.45, 0, 0.51], [0, 2.9, 0], [0.51, 0, 2.91]], "born_charges_e": [{"site": "Cd", "mean": 2.68, "tensor": [[3.26, -0.06, -0.25], [0.42, 2.55, 0.15], [0.29, -0.11, 2.22]]}, {"site": "C1", "mean": 0.51, "tensor": [[0.41, 0, 0.22], [0, 0.69, 0], [0.17, 0, 0.44]]}, {"site": "C2", "mean": -0.4, "tensor": [[-0.07, 0, 0.01], [0, -1.1, 0], [0.02, 0, -0.05]]}, {"site": "C3", "mean": 0.51, "tensor": [[0.35, -0.13, 0.16], [0.41, 0.72, 0.26], [0.11, -0.15, 0.46]]}, {"site": "C4", "mean": 0.93, "tensor": [[2.26, 0.2, 1.43], [0.08, -0.02, 0.05], [1.07, 0.04, 0.56]]}, {"site": "N1", "mean": -0.88, "tensor": [[-0.78, 0.11, -0.28], [-0.21, -1.02, -0.2], [-0.32, 0.07, -0.83]]}, {"site": "N2", "mean": -1.37, "tensor": [[-2.46, -0.18, -0.9], [-0.01, -0.69, 0.03], [-0.81, -0.08, -0.97]]}, {"site": "H1", "mean": 0.16, "tensor": [[0.2, 0, -0.03], [0, 0.15, 0], [0, 0, 0.14]]}, {"site": "H2", "mean": 0.22, "tensor": [[0.28, 0, 0.06], [0, 0.23, 0], [0.08, 0, 0.14]]}, {"site": "H3", "mean": 0.11, "tensor": [[0.12, -0.04, -0.03], [-0.05, 0.11, 0.04], [-0.05, 0.1, 0.09]]}, {"site": "S", "mean": -0.88, "tensor": [[-1.54, -0.22, -0.39], [-0.08, -0.36, 0.09], [-0.27, 0.06, -0.75]]}]}, "ground_state": {"method": "r²SCAN+rVV10", "program": "dft", "energy_above_hull_meV_per_atom": 255, "magnetic_order": "none"}, "notes_on_the_results": {"notes": ["Light that passes straight through the layers has indices of 1.702 and 1.833, which differ by 0.131.", "The remaining notes are on the crystal's structure and ground state.", "Its volume ends 5% smaller than in the measured structure from which it began. The calculation leaves out thermal and zero-point expansion."]}, "run_times": {"this_property": ["HSE06 single point (34 atoms, 12 k-points): 21 s on 16 vCPUs (Intel Xeon).", "HSE06 DFPT permittivity and Born charges with their ground state (34 atoms, 12 k-points, further k-points of its own for the field's response): 2.0 min on 32 vCPUs (Intel Xeon).", "Together these used 70 vCPU-minutes."]}}